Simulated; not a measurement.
{"formula": "HfMn3P2", "space_group": "C2/m", "property": "relaxed structure and formation energy", "method": {"name": "r²SCAN", "program": "dft", "known_error": "On magnetic metals in our tests, it missed measured formation enthalpies by 0.08 eV per atom and volumes by 2% on average. Its competing phases and elements may have used any of our builds. Put on one zero, their energies agreed within 0.13 meV per atom in nine of ten, but about one magnetic run in fifty ended in another state."}, "notes": ["A learned potential took the relaxation's first steps, and DFT finished it. No distortion of lower symmetry was looked for, except any that an order of spins or orbitals brings, so the crystal may be unstable against one.", "The values with spin–orbit coupling rest on a further run, with no atom moved and the spins started along c. All the others leave it out.", "The hull is built from a list of measured and predicted phases of these elements, in the same method. Most of those were relaxed by a learned potential and then loosely by DFT, which in a few left the potential's cell as it was.", "In our tests the cohesive energies of 22 transition metals missed by 0.4 eV per atom on average, and a compound carries its elements' errors in proportion.", "The states at the Fermi level are averaged over about 0.1 eV.", "A label such as Hf1 counts that element's sites, in the structure's order.", "Our list of phases has no other structure of this formula, so none was compared.", "r²SCAN can give a metal moments that are too large, or that the real one lacks, and can choose the wrong order."], "values": {"formation_energy_eV_per_atom": -0.724, "energy_above_hull_meV_per_atom": 85, "cohesive_energy_eV_per_atom": 4.53, "band_gap_eV": 0.0, "states_at_fermi_level_per_eV_per_atom": 0.43, "unenhanced_sommerfeld_coefficient_mJ_per_K2_per_mol_of_atoms": 1.02, "density_g_per_cm3": 8.4, "volume_Å3_per_atom": 13.34, "magnetic_order": "ferrimagnetic", "kind_of_order_is_decided_in_this_method": true, "net_moment_μB_per_formula_unit": 3.11, "formation_energy_with_spin_orbit_eV_per_atom": -0.723, "band_gap_with_spin_orbit_eV": 0.0, "states_at_fermi_level_with_spin_orbit_per_eV_per_atom": 0.42, "dimensions_of_bonding": 3, "is_polar": false, "nearest_neighbours_Å": {"Mn–P": 2.21, "Hf–P": 2.71}, "neighbours": {"Hf1": "6 P (4 at 2.82 and 2 at 3.02 Å), 10 Mn (4 at 2.86, 2 at 3.09 and 4 at 3.34 Å) and 2 Hf at 3.52 Å [HfP₆ octahedron, angles 77 to 103°]", "Hf2": "6 P (2 at 2.71, 2 at 2.74 and 2 at 2.88 Å), 11 Mn at 2.90 to 3.43 Å and 2 Hf at 3.52 Å [HfP₆ trigonal prism]", "Mn1": "4 P (2 at 2.24 and 2 at 2.61 Å), 4 Mn at 2.48 Å and 4 Hf at 3.06 Å", "Mn2": "4 P (2 at 2.35 and 2 at 2.37 Å), 5 Mn (2 at 2.48, 1 at 2.51 and 2 at 2.61 Å) and 3 Hf (1 at 2.90, 1 at 3.09 and 1 at 3.21 Å)", "Mn3": "4 P (1 at 2.21 and 3 at 2.30 Å), 5 Mn (1 at 2.51, 2 at 2.57 and 2 at 2.62 Å) and 3 Hf (2 at 3.04 and 1 at 3.19 Å) [MnP₄ tetrahedron, angles 100 to 114°]", "Mn4": "4 P (1 at 2.27, 1 at 2.36 and 2 at 2.37 Å), 3 Mn (1 at 2.66 and 2 at 2.73 Å) and 5 Hf (2 at 3.00, 2 at 3.34 and 1 at 3.43 Å) [MnP₄ tetrahedron, angles 96 to 116°]", "Mn5": "4 P (2 at 2.35, 1 at 2.36 and 1 at 2.46 Å), 5 Mn (2 at 2.61, 2 at 2.62 and 1 at 2.66 Å) and 3 Hf (2 at 2.86 and 1 at 3.38 Å)", "P1": "6 Mn at 2.30 to 2.37 Å and 3 Hf (2 at 2.88 and 1 at 3.02 Å)", "P2": "7 Mn at 2.21 to 2.37 Å and 2 Hf at 2.71 Å", "P3": "5 Mn at 2.27 to 2.61 Å and 4 Hf (2 at 2.74 and 2 at 2.82 Å)"}, "lowest_mixture_of_other_formulas": [{"formula": "Hf2Mn12P7", "space_group": "P-6", "share_of_atoms": 0.7, "formation_energy_eV_per_atom": -0.709, "structure_is_from": "Alexandria"}, {"formula": "HfMnP", "space_group": "Pnma", "share_of_atoms": 0.3, "formation_energy_eV_per_atom": -1.044, "structure_is_from": "the Materials Project"}], "energy_above_that_mixture_meV_per_atom": 85}, "structure": {"cell": {"a": 15.33, "b": 3.517, "c": 9.301, "beta": 106.67}, "sites": [["Hf", "2a", 0, 0, 0], ["Hf", "4i", 0.151, 0, 0.6979], ["Mn", "2d", 0, 0.5, 0.5], ["Mn", "4i", 0.0444, 0, 0.3458], ["Mn", "4i", 0.2143, 0, 0.3996], ["Mn", "4i", 0.321, 0, 0.0309], ["Mn", "4i", 0.3809, 0, 0.7897], ["P", "4i", 0.2033, 0, 0.1478], ["P", "4i", 0.3599, 0, 0.528], ["P", "4i", 0.4583, 0, 0.2079]], "relaxed_in": "r²SCAN", "before_relaxation": {"source": "a calculated one from the Alexandria database", "space_group": "C2/m", "cell": {"a": 15.012, "b": 3.58, "c": 9.117, "beta": 107.14}, "sites": [["Hf", "2a", 0, 0, 0], ["Hf", "4i", 0.1566, 0, 0.6974], ["Mn", "2d", 0, 0.5, 0.5], ["Mn", "4i", 0.0437, 0, 0.343], ["Mn", "4i", 0.2117, 0, 0.3917], ["Mn", "4i", 0.32, 0, 0.0266], ["Mn", "4i", 0.3803, 0, 0.7947], ["P", "4i", 0.2022, 0, 0.139], ["P", "4i", 0.3574, 0, 0.5316], ["P", "4i", 0.4586, 0, 0.2116]]}}, "notes_on_the_results": {"notes": ["Through its 6 P, Hf1 shares edges with 4 Hf and 10 Mn, and corners with 8 Hf (Hf–P–Hf 141 to 154°) and 12 Mn. Through its 6 P, Hf2 shares faces with 2 Hf, edges with 1 Hf and 11 Mn, and corners with 4 Hf (Hf–P–Hf 141 to 154°) and 14 Mn. Through its 4 P, each Mn shares edges with 3 to 5 Hf and 3 to 7 Mn, and corners with 3 to 6 Hf and 6 to 13 Mn (Mn–P–Mn 96 to 142°).", "The formation energy is relative to hcp Hf, antiferromagnetic δ-Mn (lower in r²SCAN than its usual form) and black P (measured enthalpies usually start from red P or else from white P, which lies higher)."]}, "run_times": {"relaxation_and_ground_state": ["The learned potential PET-OMat, first guess at the structure, which DFT may not use (18 atoms): 7 s on 4 vCPUs (AMD EPYC).", "r²SCAN single point, 2 runs (18 atoms, 60 k-points, spin-polarised): 60 to 67 s each on 4 vCPUs (Intel Xeon).", "r²SCAN single point, 69 runs: from 7 s (18 atoms, 144 k-points, light settings) to 2.2 min (18 atoms, 432 k-points, spin-polarised) on 16 vCPUs (Intel Xeon), summing to 45 min.", "r²SCAN relaxation, 5 runs (18 atoms, spin-polarised): from 43 s to 84 s (both of those: 180 k-points, 7 steps) on 16 vCPUs (Intel Xeon), summing to 5.3 min.", "r²SCAN single point, 2 runs (spin-polarised, light settings): 61 s (18 atoms, 120 k-points) and 12 min (36 atoms, 75 k-points) on 16 vCPUs (Intel Xeon).", "r²SCAN relaxation, with its SCF unconverged (36 atoms, 90 k-points, spin-polarised, 1 step): 23 min on 16 vCPUs (Intel Xeon).", "r²SCAN relaxation (36 atoms, 90 k-points, spin-polarised, 7 steps): 95 min on 32 vCPUs (Intel Xeon).", "r²SCAN single point with band energies (18 atoms, 432 k-points, bands at 264 k-points, spin-polarised): 4.0 min on 16 vCPUs (Intel Xeon).", "r²SCAN single point with density of states (18 atoms, 96 k-points, 768-point k-mesh for the density of states, spin-polarised): 48 s on 16 vCPUs (Intel Xeon).", "r²SCAN+SOC single point with density of states (18 atoms, 96 k-points, 768-point k-mesh for the density of states): 2.7 min on 16 vCPUs (Intel Xeon).", "Together these used 76 vCPU-hours."]}}